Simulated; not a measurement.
{"material": "amorphous Sr₀.₆Hf₀.₄O₁.₄ on SiGe", "family": "amorphous insulators on silicon, germanium and other cubic channels", "design": {"channel": "SiGe", "host": "Sr", "guest": "Hf", "share": 0.4, "nitrogen": 0}, "what": "one periodic stack of amorphous Sr₀.₆Hf₀.₄O₁.₄ and SiGe(001), with two interfaces", "formula": "Hf20Sr30Ge44O86Si44", "method": "A stack is periodic, with two abrupt interfaces on SiGe(001), and has no native oxide, interlayer, hydrogen or fixed charge. The insulator has just enough extra anions to take the electrons of the faces' cut bonds. The channel is an unstrained, ordered cell of eight atoms, and not a random alloy. The insulator was melted and quenched between the faces by the learned potential PET-MAD, with every mass set to 25 u, under restraints that keep the channel whole, its back bonds free of anions, the anions apart and the film unpolarised. Then r²SCAN relaxed it for up to about eight steps at one k-point, with the channel's inner planes held, and lined up the two sides by the potentials at their atoms. The insulator's edges are medians over 6 cells of the glass alone, which PET-MAD quenched and r²SCAN relaxed. They are from PBE0 with 1/ε∞ of exact exchange, in one snapshot of PET-MAD's zero-point and 300 K vibrations. The channel's edges are HSE06's at r²SCAN's lattice, with the valence edge raised as spin–orbit coupling raises r²SCAN's. The code is our DFT code, but for the channel's lattice and spin–orbit shift and the glass's ε∞, which are VASP's.", "check_against_measurements": {"summary": "This method failed its check, against internal photoemission from one group on 12 channels and photoemission from seven groups on silicon. Between channels, a change in the insulator's conduction edge over the channel's valence edge was 0.68 eV off (root mean square), where 0.5 was allowed and predicting no change gives 0.70. A change of insulator was 0.69 eV off for electrons, against 0.64, and 0.87 for holes, against 0.92. Without silica, both were about twice as far off as predicting no change. Against internal photoemission, the conduction edges of insulators other than silica lay 0.5 eV too low on silicon, on average, and 0.5 eV too high on germanium. Barriers for holes were 0.7 eV too high on average, and Al₂O₃'s and HfO₂'s on silicon 0.9 to 2.3 eV too high. Nine of the alloy channels weren't compared, SiGe among them. The channel's gap, which the barrier for electrons subtracts, is unchecked, as are the density, the permittivity and the bonds.", "properties": {}}, "caveats": ["The potential feels no long-range field, and it sets where the ions near the interface end up, and so the interface's dipole. Melting eight pairs again in r²SCAN moved their mean barriers by up to 0.7 eV, and the standard errors leave that out.", "A stack has a gap if r²SCAN gives it over 0.3 eV at its one k-point. The others are averaged in, and the mean is unsound if they are the majority.", "By our own rule, a cell is partly crystallised if its cations' strongest Bragg peak is over half a perfect crystal's. Glassy ones have 0.15 to 0.4 of it, and some lie between.", "The hybrid's gaps of these glasses can miss those of real films by about 2 eV either way. Silica's is 9.9 eV against a measured 8.9 (Afanas'ev and Stesmans, 2000)."], "this_stack": {"electron_barrier_ev": 2.257, "hole_barrier_ev": 2.431, "r2scan_gap_at_one_k_point_ev": 0.98}, "mean_of_all_stacks": {"electron_barrier_ev": 1.91, "hole_barrier_ev": 2.78, "percent_with_a_gap": 100.0}, "partly_crystallised": false, "strongest_bragg_peak_of_the_cations": 0.184, "mean_atom_of_the_channel_faces": {"bonds_to_insulator_anions": 2.0, "bonds_to_insulator_cations": 0.0, "bonds_along_the_face": 0.0, "share_with_under_four_bonds": 0.0}, "largest_force_left_ev_angstrom": 0.149, "quench_ps": 13.8, "structure_from_learned_potential": {"lattice_angstrom": [[11.106, 0.0, 0.0], [0.0, 11.106, 0.0], [0.0, 0.0, 35.108]], "sites_fractional": [["Si", 0.0381, 0.0138, 0.4022], ["Ge", 0.244, 0.2241, 0.3918], ["Si", 0.9806, 0.4705, 0.3949], ["Ge", 0.2766, 0.7654, 0.3977], ["Si", 0.4766, 0.981, 0.3962], ["Ge", 0.7549, 0.2646, 0.3912], ["Si", 0.5323, 0.5097, 0.3983], ["Ge", 0.7421, 0.7298, 0.397], ["Si", 0.1228, 0.3699, 0.3562], ["Ge", 0.3793, 0.1103, 0.3518], ["Si", 0.1285, 0.8744, 0.3585], ["Ge", 0.388, 0.62, 0.3591], ["Si", 0.62, 0.3786, 0.3526], ["Ge", 0.8856, 0.1123, 0.3605], ["Si", 0.6208, 0.8722, 0.3593], ["Ge", 0.884, 0.6208, 0.3564], ["Si", 0.0008, 0.2446, 0.3176], ["Ge", 0.2419, 0.9956, 0.3147], ["Si", 0.0051, 0.7512, 0.318], ["Ge", 0.2496, 0.5016, 0.3185], ["Si", 0.5003, 0.2477, 0.3157], ["Ge", 0.7472, 0.9976, 0.3191], ["Si", 0.5042, 0.7484, 0.3176], ["Ge", 0.7498, 0.5036, 0.3154], ["Si", 0.1223, 0.125, 0.2768], ["Ge", 0.3778, 0.375, 0.2768], ["Si", 0.1223, 0.625, 0.2768], ["Ge", 0.3778, 0.875, 0.2768], ["Si", 0.6223, 0.125, 0.2768], ["Ge", 0.8778, 0.375, 0.2768], ["Si", 0.6223, 0.625, 0.2768], ["Ge", 0.8778, 0.875, 0.2768], ["Si", 0.0027, 0.0, 0.2373], ["Ge", 0.2472, 0.25, 0.2373], ["Si", 0.0027, 0.5, 0.2373], ["Ge", 0.2472, 0.75, 0.2373], ["Si", 0.5027, 0.0, 0.2373], ["Ge", 0.7472, 0.25, 0.2373], ["Si", 0.5027, 0.5, 0.2373], ["Ge", 0.7472, 0.75, 0.2373], ["Si", 0.1223, 0.375, 0.1977], ["Ge", 0.3778, 0.125, 0.1977], ["Si", 0.1223, 0.875, 0.1977], ["Ge", 0.3778, 0.625, 0.1977], ["Si", 0.6223, 0.375, 0.1977], ["Ge", 0.8778, 0.125, 0.1977], ["Si", 0.6223, 0.875, 0.1977], ["Ge", 0.8778, 0.625, 0.1977], ["Si", 0.0027, 0.25, 0.1582], ["Ge", 0.2472, 0.0, 0.1582], ["Si", 0.0027, 0.75, 0.1582], ["Ge", 0.2472, 0.5, 0.1582], ["Si", 0.5027, 0.25, 0.1582], ["Ge", 0.7472, 0.0, 0.1582], ["Si", 0.5027, 0.75, 0.1582], ["Ge", 0.7472, 0.5, 0.1582], ["Si", 0.1223, 0.125, 0.1186], ["Ge", 0.3778, 0.375, 0.1186], ["Si", 0.1223, 0.625, 0.1186], ["Ge", 0.3778, 0.875, 0.1186], ["Si", 0.6223, 0.125, 0.1186], ["Ge", 0.8778, 0.375, 0.1186], ["Si", 0.6223, 0.625, 0.1186], ["Ge", 0.8778, 0.875, 0.1186], ["Si", 0.9979, 0.0055, 0.0804], ["Ge", 0.2498, 0.2466, 0.0782], ["Si", 0.0012, 0.5007, 0.0773], ["Ge", 0.2431, 0.7537, 0.0799], ["Si", 0.5029, 0.9999, 0.0772], ["Ge", 0.7503, 0.2475, 0.0774], ["Si", 0.5056, 0.498, 0.0815], ["Ge", 0.7465, 0.7483, 0.0784], ["Si", 0.122, 0.3713, 0.0389], ["Ge", 0.384, 0.1269, 0.0362], ["Si", 0.1129, 0.8804, 0.0422], ["Ge", 0.3828, 0.6284, 0.0458], ["Si", 0.6233, 0.3784, 0.0407], ["Ge", 0.8838, 0.1244, 0.0367], ["Si", 0.6192, 0.8695, 0.0378], ["Ge", 0.8751, 0.6258, 0.0373], ["Si", 0.0267, 0.2309, 0.997], ["Ge", 0.2271, 0.0101, 0.0005], ["Si", 0.9834, 0.7723, 0.0018], ["Ge", 0.2696, 0.4961, 0.0057], ["Si", 0.4899, 0.2803, 0.9998], ["Ge", 0.7644, 0.9783, 0.9991], ["Si", 0.5063, 0.7263, 0.0017], ["Ge", 0.7248, 0.5175, 0.9977], ["Sr", 0.8527, 0.8928, 0.9125], ["O", 0.9645, 0.2968, 0.9622], ["O", 0.5982, 0.0015, 0.7803], ["Sr", 0.6718, 0.7986, 0.7482], ["O", 0.0494, 0.9945, 0.5282], ["O", 0.798, 0.7561, 0.4423], ["O", 0.6545, 0.7714, 0.6782], ["Hf", 0.506, 0.2483, 0.4481], ["O", 0.6191, 0.5878, 0.8518], ["Sr", 0.6667, 0.1581, 0.7344], ["O", 0.2213, 0.6999, 0.4388], ["Sr", 0.2781, 0.2897, 0.9362], ["Hf", 0.8133, 0.6239, 0.5609], ["O", 0.3344, 0.6997, 0.8974], ["O", 0.8192, 0.543, 0.5106], ["O", 0.5205, 0.079, 0.4268], ["Hf", 0.3381, 0.2839, 0.764], ["O", 0.0244, 0.51, 0.4365], ["O", 0.718, 0.0213, 0.953], ["Sr", 0.5213, 0.8538, 0.5696], ["O", 0.1, 0.3422, 0.8133], ["Sr", 0.1141, 0.3683, 0.6936], ["Sr", 0.6428, 0.6638, 0.485], ["O", 0.3016, 0.3865, 0.5214], ["O", 0.8729, 0.3648, 0.8796], ["O", 0.7226, 0.766, 0.5452], ["Sr", 0.8386, 0.2909, 0.6471], ["O", 0.4992, 0.9513, 0.6736], ["Hf", 0.0264, 0.2106, 0.7765], ["Sr", 0.8783, 0.912, 0.5815], ["O", 0.6871, 0.1437, 0.6648], ["O", 0.476, 0.6603, 0.7226], ["O", 0.249, 0.9306, 0.9565], ["O", 0.2584, 0.8247, 0.5568], ["O", 0.6654, 0.3956, 0.7609], ["O", 0.9484, 0.6928, 0.5903], ["Hf", 0.0918, 0.096, 0.4841], ["Sr", 0.9302, 0.6691, 0.8206], ["Hf", 0.9856, 0.2384, 0.8619], ["Sr", 0.3259, 0.0387, 0.705], ["Hf", 0.2169, 0.7294, 0.8535], ["O", 0.0114, 0.9644, 0.4447], ["O", 0.2734, 0.189, 0.658], ["O", 0.4595, 0.6524, 0.5276], ["O", 0.2552, 0.0965, 0.5046], ["Hf", 0.1329, 0.1735, 0.6263], ["O", 0.0035, 0.1545, 0.6666], ["Hf", 0.4361, 0.2377, 0.8563], ["Sr", 0.9708, 0.9755, 0.698], ["O", 0.9163, 0.0987, 0.8903], ["Hf", 0.3707, 0.2352, 0.5411], ["O", 0.1015, 0.5763, 0.8647], ["O", 0.0625, 0.7118, 0.9686], ["O", 0.6124, 0.2382, 0.8607], ["O", 0.3047, 0.9291, 0.767], ["O", 0.4172, 0.7674, 0.9678], ["Sr", 0.4868, 0.557, 0.7954], ["Sr", 0.7281, 0.3951, 0.8285], ["Hf", 0.4517, 0.9546, 0.8077], ["O", 0.3657, 0.1346, 0.897], ["O", 0.5138, 0.7753, 0.8057], ["O", 0.2025, 0.1965, 0.5713], ["O", 0.8632, 0.8797, 0.6482], ["Sr", 0.4958, 0.1323, 0.6244], ["O", 0.3848, 0.8806, 0.4137], ["Sr", 0.4945, 0.5181, 0.5851], ["O", 0.3631, 0.394, 0.8843], ["Sr", 0.5295, 0.439, 0.7066], ["O", 0.8113, 0.6075, 0.7696], ["O", 0.8711, 0.3747, 0.4037], ["O", 0.5041, 0.2261, 0.5008], ["Sr", 0.8251, 0.6479, 0.654], ["O", 0.7592, 0.4685, 0.952], ["Hf", 0.2176, 0.0051, 0.5573], ["O", 0.5503, 0.9509, 0.8575], ["O", 0.3711, 0.3657, 0.8151], ["Sr", 0.5054, 0.9635, 0.9261], ["Sr", 0.1767, 0.0215, 0.8933], ["Hf", 0.6275, 0.7713, 0.8541], ["O", 0.1426, 0.5963, 0.5084], ["O", 0.6278, 0.6137, 0.4125], ["O", 0.3942, 0.0461, 0.5675], ["O", 0.6904, 0.2645, 0.438], ["O", 0.2562, 0.5761, 0.584], ["O", 0.3213, 0.4441, 0.7393], ["Sr", 0.0142, 0.7185, 0.4651], ["Sr", 0.7527, 0.248, 0.9303], ["O", 0.1854, 0.2134, 0.7461], ["Sr", 0.8635, 0.3708, 0.4741], ["O", 0.0236, 0.2511, 0.4941], ["O", 0.9304, 0.3077, 0.7392], ["O", 0.6001, 0.6234, 0.9857], ["O", 0.0999, 0.7921, 0.8076], ["Hf", 0.1575, 0.9595, 0.7984], ["O", 0.2848, 0.5976, 0.8196], ["O", 0.3916, 0.1341, 0.8104], ["O", 0.4637, 0.3025, 0.5836], ["O", 0.1043, 0.1021, 0.8312], ["O", 0.7195, 0.5371, 0.5985], ["O", 0.0312, 0.0298, 0.763], ["O", 0.1325, 0.1244, 0.4153], ["O", 0.4503, 0.711, 0.6226], ["O", 0.1251, 0.3272, 0.8891], ["O", 0.1344, 0.137, 0.981], ["Hf", 0.2812, 0.6587, 0.5367], ["O", 0.6264, 0.78, 0.9096], ["O", 0.2803, 0.9038, 0.8427], ["O", 0.9706, 0.5351, 0.7027], ["O", 0.7941, 0.8278, 0.8449], ["O", 0.3245, 0.2697, 0.4326], ["O", 0.457, 0.2221, 0.7285], ["O", 0.3828, 0.3819, 0.9909], ["O", 0.7672, 0.9693, 0.7175], ["Hf", 0.2171, 0.4381, 0.8471], ["Sr", 0.1201, 0.4094, 0.5583], ["Sr", 0.7361, 0.0575, 0.8325], ["Hf", 0.4672, 0.7707, 0.6742], ["Hf", 0.8315, 0.4671, 0.7335], ["Sr", 0.2698, 0.6843, 0.7437], ["O", 0.6644, 0.9683, 0.6053], ["O", 0.492, 0.4399, 0.4368], ["Hf", 0.2347, 0.7434, 0.9429], ["Sr", 0.1886, 0.7543, 0.6214], ["O", 0.1238, 0.8056, 0.9], ["O", 0.2432, 0.5565, 0.9592], ["Sr", 0.9884, 0.4828, 0.9249], ["O", 0.7375, 0.4563, 0.6859], ["O", 0.8826, 0.8659, 0.9834], ["O", 0.88, 0.2162, 0.8134], ["O", 0.1319, 0.9893, 0.6087], ["Hf", 0.6993, 0.951, 0.6618], ["O", 0.5415, 0.2332, 0.9604], ["Sr", 0.2415, 0.4704, 0.4593], ["O", 0.0533, 0.3387, 0.6215], ["O", 0.2837, 0.7989, 0.6852], ["Sr", 0.5169, 0.5775, 0.9165]]}, "structure_after_r2scan": {"lattice_angstrom": [[11.106, 0.0, 0.0], [0.0, 11.106, 0.0], [0.0, 0.0, 35.108]], "sites_fractional": [["Si", 0.0364, 0.0169, 0.4008], ["Ge", 0.2414, 0.2281, 0.3906], ["Si", 0.9776, 0.4736, 0.3937], ["Ge", 0.2741, 0.7672, 0.3969], ["Si", 0.4736, 0.9839, 0.3951], ["Ge", 0.7542, 0.2671, 0.3903], ["Si", 0.5303, 0.5113, 0.3957], ["Ge", 0.7397, 0.7318, 0.3949], ["Si", 0.1211, 0.3719, 0.3558], ["Ge", 0.3764, 0.1135, 0.3512], ["Si", 0.1272, 0.8752, 0.3582], ["Ge", 0.3847, 0.6222, 0.3583], ["Si", 0.6196, 0.3772, 0.3516], ["Ge", 0.8828, 0.1144, 0.3607], ["Si", 0.6195, 0.8743, 0.3587], ["Ge", 0.8822, 0.6231, 0.3551], ["Si", 0.9996, 0.245, 0.3173], ["Ge", 0.2412, 0.995, 0.3142], ["Si", 0.0049, 0.7521, 0.3171], ["Ge", 0.2488, 0.5013, 0.3177], ["Si", 0.4993, 0.2476, 0.315], ["Ge", 0.7471, 0.998, 0.3185], ["Si", 0.5036, 0.7491, 0.3171], ["Ge", 0.7495, 0.5028, 0.3147], ["Si", 0.1223, 0.125, 0.2768], ["Ge", 0.3778, 0.375, 0.2768], ["Si", 0.1223, 0.625, 0.2768], ["Ge", 0.3778, 0.875, 0.2768], ["Si", 0.6223, 0.125, 0.2768], ["Ge", 0.8778, 0.375, 0.2768], ["Si", 0.6223, 0.625, 0.2768], ["Ge", 0.8778, 0.875, 0.2768], ["Si", 0.0027, 0.0, 0.2373], ["Ge", 0.2472, 0.25, 0.2373], ["Si", 0.0027, 0.5, 0.2373], ["Ge", 0.2472, 0.75, 0.2373], ["Si", 0.5027, 0.0, 0.2373], ["Ge", 0.7472, 0.25, 0.2373], ["Si", 0.5027, 0.5, 0.2373], ["Ge", 0.7472, 0.75, 0.2373], ["Si", 0.1223, 0.375, 0.1977], ["Ge", 0.3778, 0.125, 0.1977], ["Si", 0.1223, 0.875, 0.1977], ["Ge", 0.3778, 0.625, 0.1977], ["Si", 0.6223, 0.375, 0.1977], ["Ge", 0.8778, 0.125, 0.1977], ["Si", 0.6223, 0.875, 0.1977], ["Ge", 0.8778, 0.625, 0.1977], ["Si", 0.0027, 0.25, 0.1582], ["Ge", 0.2472, 0.0, 0.1582], ["Si", 0.0027, 0.75, 0.1582], ["Ge", 0.2472, 0.5, 0.1582], ["Si", 0.5027, 0.25, 0.1582], ["Ge", 0.7472, 0.0, 0.1582], ["Si", 0.5027, 0.75, 0.1582], ["Ge", 0.7472, 0.5, 0.1582], ["Si", 0.1223, 0.125, 0.1186], ["Ge", 0.3778, 0.375, 0.1186], ["Si", 0.1223, 0.625, 0.1186], ["Ge", 0.3778, 0.875, 0.1186], ["Si", 0.6223, 0.125, 0.1186], ["Ge", 0.8778, 0.375, 0.1186], ["Si", 0.6223, 0.625, 0.1186], ["Ge", 0.8778, 0.875, 0.1186], ["Si", 0.9981, 0.0051, 0.0799], ["Ge", 0.2494, 0.2477, 0.0786], ["Si", 0.0009, 0.5011, 0.0775], ["Ge", 0.2429, 0.7544, 0.0803], ["Si", 0.502, 0.0014, 0.0771], ["Ge", 0.7503, 0.249, 0.0777], ["Si", 0.5054, 0.4979, 0.0818], ["Ge", 0.7454, 0.7502, 0.0781], ["Si", 0.1254, 0.3743, 0.0391], ["Ge", 0.3828, 0.13, 0.0361], ["Si", 0.1151, 0.8797, 0.0414], ["Ge", 0.3842, 0.6307, 0.0467], ["Si", 0.624, 0.3801, 0.0407], ["Ge", 0.8841, 0.1282, 0.0364], ["Si", 0.6189, 0.8736, 0.0367], ["Ge", 0.875, 0.6267, 0.0372], ["Si", 0.0279, 0.2371, 0.9972], ["Ge", 0.2262, 0.015, 0.0004], ["Si", 0.9828, 0.773, 0.0015], ["Ge", 0.2749, 0.4982, 0.0059], ["Si", 0.4921, 0.2815, 0.9997], ["Ge", 0.767, 0.9826, 0.998], ["Si", 0.5042, 0.7285, 0.0018], ["Ge", 0.7222, 0.5212, 0.9975], ["Sr", 0.8915, 0.9081, 0.9132], ["O", 0.9712, 0.306, 0.9617], ["O", 0.611, 0.0179, 0.7837], ["Sr", 0.6746, 0.813, 0.7497], ["O", 0.0423, 0.0074, 0.5289], ["O", 0.7926, 0.7601, 0.4404], ["O", 0.6493, 0.7857, 0.6787], ["Hf", 0.5018, 0.2527, 0.4466], ["O", 0.6234, 0.6056, 0.8516], ["Sr", 0.6847, 0.1678, 0.7382], ["O", 0.2181, 0.702, 0.4379], ["Sr", 0.2659, 0.3089, 0.9369], ["Hf", 0.783, 0.6411, 0.557], ["O", 0.3239, 0.7038, 0.8979], ["O", 0.7853, 0.5508, 0.5084], ["O", 0.5154, 0.0809, 0.4264], ["Hf", 0.357, 0.2972, 0.7674], ["O", 0.0184, 0.517, 0.4352], ["O", 0.7321, 0.0269, 0.9511], ["Sr", 0.5127, 0.8639, 0.5707], ["O", 0.104, 0.3596, 0.8124], ["Sr", 0.153, 0.3785, 0.6968], ["Sr", 0.6212, 0.6786, 0.4814], ["O", 0.2932, 0.3987, 0.5229], ["O", 0.8752, 0.3773, 0.8784], ["O", 0.7049, 0.7878, 0.5397], ["Sr", 0.8719, 0.2847, 0.6612], ["O", 0.4982, 0.9681, 0.6769], ["Hf", 0.0373, 0.2229, 0.7744], ["Sr", 0.8645, 0.9246, 0.5786], ["O", 0.6956, 0.1558, 0.6667], ["O", 0.4769, 0.6741, 0.7254], ["O", 0.2512, 0.9396, 0.9561], ["O", 0.2556, 0.8388, 0.5549], ["O", 0.7079, 0.4097, 0.76], ["O", 0.9197, 0.7047, 0.5851], ["Hf", 0.0833, 0.1031, 0.4835], ["Sr", 0.9274, 0.6909, 0.8224], ["Hf", 0.9909, 0.2554, 0.8595], ["Sr", 0.3213, 0.0556, 0.7068], ["Hf", 0.2119, 0.7465, 0.8536], ["O", 0.0085, 0.9682, 0.4434], ["O", 0.2922, 0.2082, 0.6576], ["O", 0.444, 0.6608, 0.5268], ["O", 0.2469, 0.1095, 0.5033], ["Hf", 0.1475, 0.1797, 0.6286], ["O", 0.0339, 0.1419, 0.6713], ["Hf", 0.4413, 0.2617, 0.8601], ["Sr", 0.9794, 0.9599, 0.6992], ["O", 0.9275, 0.1142, 0.8887], ["Hf", 0.367, 0.2467, 0.5409], ["O", 0.0976, 0.5928, 0.8644], ["O", 0.0543, 0.7162, 0.9656], ["O", 0.6173, 0.259, 0.8652], ["O", 0.3186, 0.9622, 0.7697], ["O", 0.4074, 0.7667, 0.9698], ["Sr", 0.4788, 0.5892, 0.7963], ["Sr", 0.7283, 0.4119, 0.8293], ["Hf", 0.461, 0.9752, 0.8103], ["O", 0.3665, 0.1567, 0.8993], ["O", 0.5197, 0.7973, 0.809], ["O", 0.1989, 0.2083, 0.5716], ["O", 0.8597, 0.894, 0.6462], ["Sr", 0.5019, 0.1489, 0.6248], ["O", 0.3829, 0.882, 0.4123], ["Sr", 0.4711, 0.5299, 0.5862], ["O", 0.362, 0.4147, 0.8865], ["Sr", 0.5612, 0.4563, 0.7112], ["O", 0.8241, 0.6404, 0.7668], ["O", 0.8681, 0.3785, 0.4026], ["O", 0.497, 0.2384, 0.4994], ["Sr", 0.8063, 0.6712, 0.6485], ["O", 0.7607, 0.4757, 0.9518], ["Hf", 0.2154, 0.0184, 0.5564], ["O", 0.5572, 0.9718, 0.8608], ["O", 0.3802, 0.3898, 0.8173], ["Sr", 0.5115, 0.987, 0.9286], ["Sr", 0.1852, 0.0393, 0.8931], ["Hf", 0.6278, 0.7891, 0.8582], ["O", 0.13, 0.6063, 0.5079], ["O", 0.6259, 0.6154, 0.4093], ["O", 0.3919, 0.0606, 0.5662], ["O", 0.6871, 0.2663, 0.4365], ["O", 0.2458, 0.5924, 0.5842], ["O", 0.3362, 0.4544, 0.74], ["Sr", 0.0082, 0.7262, 0.4633], ["Sr", 0.7587, 0.2577, 0.9301], ["O", 0.205, 0.2279, 0.7481], ["Sr", 0.8524, 0.3821, 0.4736], ["O", 0.0155, 0.2594, 0.4909], ["O", 0.9513, 0.3178, 0.7342], ["O", 0.5975, 0.6262, 0.9853], ["O", 0.0988, 0.8119, 0.8086], ["Hf", 0.166, 0.9763, 0.7986], ["O", 0.2771, 0.6161, 0.818], ["O", 0.4074, 0.1593, 0.8135], ["O", 0.4599, 0.3144, 0.5827], ["O", 0.1138, 0.12, 0.8301], ["O", 0.6836, 0.5765, 0.5973], ["O", 0.0456, 0.0437, 0.7607], ["O", 0.1305, 0.1272, 0.4134], ["O", 0.4313, 0.7328, 0.6266], ["O", 0.1254, 0.3459, 0.8878], ["O", 0.1327, 0.1406, 0.9809], ["Hf", 0.2678, 0.6715, 0.536], ["O", 0.5992, 0.7861, 0.9121], ["O", 0.2852, 0.9181, 0.8439], ["O", 0.0368, 0.5536, 0.7197], ["O", 0.798, 0.844, 0.8521], ["O", 0.3205, 0.2754, 0.4313], ["O", 0.4811, 0.2459, 0.7326], ["O", 0.3905, 0.3872, 0.9889], ["O", 0.7751, 0.9763, 0.7177], ["Hf", 0.2165, 0.4565, 0.847], ["Sr", 0.1156, 0.4197, 0.5619], ["Sr", 0.7442, 0.0719, 0.8372], ["Hf", 0.4608, 0.7883, 0.6787], ["Hf", 0.8679, 0.4934, 0.7356], ["Sr", 0.2393, 0.6626, 0.7412], ["O", 0.6563, 0.98, 0.6065], ["O", 0.489, 0.4428, 0.4343], ["Hf", 0.2318, 0.7513, 0.9434], ["Sr", 0.2055, 0.7775, 0.6234], ["O", 0.1197, 0.8247, 0.9001], ["O", 0.2388, 0.5605, 0.9605], ["Sr", 0.9852, 0.4971, 0.9249], ["O", 0.7829, 0.4873, 0.687], ["O", 0.8832, 0.8687, 0.9842], ["O", 0.8879, 0.2268, 0.8108], ["O", 0.148, 0.9988, 0.6099], ["Hf", 0.6988, 0.9653, 0.6631], ["O", 0.5506, 0.2266, 0.9623], ["Sr", 0.2312, 0.4728, 0.4607], ["O", 0.0613, 0.3418, 0.6267], ["O", 0.2771, 0.8155, 0.6895], ["Sr", 0.5086, 0.5848, 0.9163]]}, "definitions": "The barrier for holes is the channel's valence edge less the insulator's, and that for electrons is the insulator's conduction edge less the channel's. By our own rule, the glass's valence edge passes over one filled level for every 20 anions, which in oxides usually puts it 0.2 to 0.7 eV under the highest, and with nitrogen can put it further. Its conduction edge passes over up to as many empty levels that are spread over fewer than ten atoms.", "run_times": ["r²SCAN and HSE06 on the channel's crystal in our DFT code (8 atoms): 40 s on 16 vCPUs (AMD EPYC).", "melt, quench and vibrations of the glass with PET-MAD, 6 runs (101 atoms): 1,459 to 1,551 s each on 4 vCPUs (AMD EPYC).", "r²SCAN relaxation of the glass in our DFT code, 6 runs (101 atoms): 190 to 636 s each on 16 vCPUs (AMD EPYC, Intel Xeon).", "levels of the glass in our DFT code, once with HSE06 and twice with dielectric-dependent PBE0, 6 runs (101 atoms): 449 to 887 s each on 16 vCPUs (AMD EPYC, Intel Xeon).", "melt and quench of the insulator on the channel with PET-MAD, 10 runs (224 atoms): 531 to 1,020 s each on 16 vCPUs (AMD EPYC, Intel Xeon).", "r²SCAN relaxation of the stack in our DFT code, 10 runs (224 atoms): 263 to 1,300 s each on 16 vCPUs (AMD EPYC, Intel Xeon)."]}